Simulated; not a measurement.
{"formula": "SrLaPt", "space_group": "Pmmn", "property": "orbital make-up of the electronic states", "method": {"name": "r²SCAN+rVV10, with Löwdin's projections of the states", "program": "our DFT code", "known_error": "In our tests on 61 crystals, our DFT code and VASP agreed within 0.05 eV on a centre and 1 point on a share nine times in ten, but another choice of orbitals often changes a share by 10 to 60% of itself, and typically moves a centre by 0.1 eV, or by 0.3 for an early metal's d and 0.7 for a metal's p."}, "notes": ["Our DFT code projects the states on free atoms' orbitals, made orthogonal by Löwdin's method, and our own script averages over energy, so counts and shares are approximate.", "A shell's centre is the mean energy of the middle 80% of its filled states, over all its element's atoms, and its marks are the means around their 10% and 90% points. Its count includes its share of the bonds, so a formally empty shell has one too.", "Energies are from the Fermi level, and states are counted down to −12 eV, or −17 for La 5d. A shell may have gaps between its marks, so its centre is a mean and needn't be a level. Weight in a distant band can pull a mark far out, and the centre too.", "Densities of states are of both spins, and are converged to about 5%, except beside narrow peaks and in dips. Those at the Fermi level are averaged over about 0.1 eV, so beside a steep edge they take in its tail.", "The rest of the states lies in shells that aren't named, such as most elements' outer s, or in no orbital, as between the atoms. Most metals' empty p shells aren't projected on, so their neighbours' counts and shares take in part of that weight.", "The empty d shell of Sr is projected on for the shares, and not for the counts.", "The d shells of Sr and La are wide enough to take in part of the neighbours' states, so their weight in the filled states and at the Fermi level can be too high.", "The f shell of La is empty in the free atom, so its count is mixed in from other states, and its weight in the filled states and at the Fermi level depends much on the projection.", "These states are calculated without spin–orbit coupling, which would split Pt 5d."], "values": {"filled_shells": {"La 5d": {"electrons_per_atom": 2.1, "centre_eV": -2.37, "lower_mark_eV": -4.2, "upper_mark_eV": -0.3}, "La 4f": {"electrons_per_atom": 0.2, "centre_eV": -2.76, "lower_mark_eV": -3.9, "upper_mark_eV": -0.2}, "Pt 5d": {"electrons_per_atom": 9.1, "centre_eV": -3.61, "lower_mark_eV": -4.1, "upper_mark_eV": -3.3}}, "states_at_the_fermi_level_per_eV_per_atom": 0.75, "mean_states_per_eV_per_atom_in_ranges_from_the_fermi_level": {"−1.5 to 0 eV": 0.55, "−0.3 to 0 eV": 0.71, "0 to 0.3 eV": 0.67, "0 to 1.5 eV": 1.19}, "shares_at_the_fermi_level_percent": {"La 5d": 36, "Sr 4d": 31, "La 4f": 4, "Pt 5d": 3, "the rest": 27}, "states_at_the_fermi_level_per_eV_per_atom_of_its_element": {"Sr 4d": 0.69, "La 5d": 0.82, "La 4f": 0.083, "Pt 5d": 0.057}}, "structure": {"origin_choice": 2, "cell": {"a": 4.409, "b": 5.789, "c": 8.595}, "sites": [["Sr", "2a", 0.25, 0.25, 0.1272], ["La", "2a", 0.25, 0.25, 0.5957], ["Pt", "2b", 0.25, 0.75, 0.6319]], "relaxed_in": "r²SCAN+rVV10", "starting_structure": "a calculated one from the Open Quantum Materials Database"}, "ground_state": {"method": "r²SCAN+rVV10", "program": "our DFT code", "energy_above_hull_meV_per_atom": 36, "magnetic_order": "none"}, "notes_on_the_results": {"notes": ["Within 1.5 eV of the Fermi level the density of states, per eV and atom and averaged over about 0.1 eV, is highest (1.82) at +0.85 eV. Within 1.5 eV of the Fermi level it is lowest (0.39) at −0.85 eV."]}, "run_times": {"this_property": ["Our DFT code, r²SCAN+rVV10 single point with density of states, 2 runs (6 atoms, 192 k-points, 1,440-point k-mesh for the density of states): 28 to 34 s each on 16 vCPUs (AMD EPYC).", "Of these, the runs added for the analysis of the shells (methods run: r²SCAN+rVV10) used 7.5 vCPU-minutes.", "Of these, the runs added for the analysis of the Fermi level (methods run: r²SCAN+rVV10) used 9.1 vCPU-minutes.", "A calculation may also rest on runs that weren't added for it."]}}